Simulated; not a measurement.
{"series": "Te on Si in Si₃Ge", "what_changes": "the dopant's concentration, and with it the shape of its ordered array", "about": "These values are gathered from the members' own records, and the series may have further members that aren't given here. A pair of members is compared in the methods that have both. The methods disagree on it if two put it in opposite orders, each by more than any stated margin, and it's otherwise too close to tell if one is within that margin. Signs are counted likewise. A percentage is null where the mean size is within the margin. Agreement between methods doesn't show that they're right.", "quantities": [{"quantity": "free electrons for each dopant, with holes negative", "methods_and_checks": ["Plane-wave PAW calculations in VASP 6.6.1 (our patched build) of ordered supercells with the undoped lattice, on r²SCAN's structures (with rVV10 in a layered host), with no spin–orbit coupling. Our own script unfolds their bands onto the host's."], "members": [{"member": "0.521% of the Si sites (1.9×10²⁰ cm⁻³)", "note": "It takes the site Si 2g, beside 2 Si and 2 Ge. Another site or form lies close, and the other methods might prefer it. In TASK and LAK it has a moment. In TASK its carriers are neither clearly free nor clearly bound.", "r²SCAN": 2.0, "LAK": 1.0}, {"member": "0.694% of the Si sites (2.5×10²⁰ cm⁻³)", "note": "It takes the site Si 2g, beside 2 Si and 2 Ge. Another site or form lies close, and the other methods might prefer it. In r²SCAN, TASK and LAK its carriers are neither clearly free nor clearly bound."}, {"member": "1.04% of the Si sites (3.8×10²⁰ cm⁻³)", "note": "It takes the site Si 2g, beside 2 Si and 2 Ge. Another site or form lies close, and the other methods might prefer it. In HSE06 and LAK its carriers are neither clearly free nor clearly bound.", "r²SCAN": 2.0, "TASK": 2.0}, {"member": "2.08% of the Si sites (7.5×10²⁰ cm⁻³)", "note": "It takes the site Si 2g, beside 2 Si and 2 Ge. Another site or form lies close, and the other methods might prefer it.", "HSE06": 2.0, "r²SCAN": 2.0, "TASK": 2.0, "LAK": 2.0}, {"member": "4.17% of the Si sites (1.5×10²¹ cm⁻³)", "note": "It takes the site Si 2g, beside 2 Si and 2 Ge. Another site or form lies close, and the other methods might prefer it.", "HSE06": 2.0, "r²SCAN": 2.0, "TASK": 2.0, "LAK": 2.0}], "agreement": {"margin": 0.15, "all methods": {"on_each_member's_sign": {"agree": 4, "disagree": 0}, "on_each_pair's_order": {"agree": 0, "disagree": 0, "too_close_to_tell": 5}}, "LAK against r²SCAN": {"on_each_member's_sign": {"agree": 3, "disagree": 0}, "on_each_pair's_order": {"agree": 0, "disagree": 0, "too_close_to_tell": 3}, "mean_difference": -0.333, "mean_absolute_difference_as_percent_of_the_mean_size": 16.7, "mean_absolute_difference_in_changes_between_members_as_percent_of_their_mean_size": null}, "TASK against r²SCAN": {"on_each_member's_sign": {"agree": 3, "disagree": 0}, "on_each_pair's_order": {"agree": 0, "disagree": 0, "too_close_to_tell": 3}, "mean_difference": 0.0, "mean_absolute_difference_as_percent_of_the_mean_size": 0.0, "mean_absolute_difference_in_changes_between_members_as_percent_of_their_mean_size": null}, "HSE06 against r²SCAN": {"on_each_member's_sign": {"agree": 2, "disagree": 0}, "on_each_pair's_order": {"agree": 0, "disagree": 0, "too_close_to_tell": 1}, "mean_difference": 0.0, "mean_absolute_difference_as_percent_of_the_mean_size": 0.0, "mean_absolute_difference_in_changes_between_members_as_percent_of_their_mean_size": null}}}, {"quantity": "the change in the gap between the host's band edges, at the undoped lattice, in eV", "methods_and_checks": ["Plane-wave PAW calculations in VASP 6.6.1 (our patched build) of ordered supercells with the undoped lattice, on r²SCAN's structures (with rVV10 in a layered host), with no spin–orbit coupling. Our own script unfolds their bands onto the host's. None of these functionals has the carriers' dynamical screening, which narrows a real doped crystal's gap, and only the hybrid has part of their exchange. The gap's narrowing by carriers missed our check: for Si in β-Ga₂O₃ and Zn in GaAs, HSE06 gave only about 12% of that inferred from measurements, and the meta-GGAs about 5%. For 11 isovalent dopants in tetrahedral hosts and In₂O₃, HSE06's change of gap, with the lattice free, always had the measured sign, and a median error of 0.02 eV, or 18% (15 to 34% in the meta-GGAs). It missed our check on the differences between one host's dopants. The array's shape matters. For 147 dopants in two shapes of cell, scaled to one concentration, r²SCAN's change of gap differed by a median of 0.012 eV (28% of it), and for one in ten by over 0.04 eV, or more than its own size. The edges are the host's own, at Γ and at M, and each is the mean of any states that the dopant splits, at one k-point of the cell. Its own states, a split-off one or another valley may lie further into the gap."], "members": [{"member": "0.521% of the Si sites (1.9×10²⁰ cm⁻³)", "note": "It takes the site Si 2g, beside 2 Si and 2 Ge. Another site or form lies close, and the other methods might prefer it. In TASK and LAK it has a moment. In TASK its carriers are neither clearly free nor clearly bound.", "r²SCAN": -0.02, "TASK": -0.03, "LAK": -0.024}, {"member": "0.694% of the Si sites (2.5×10²⁰ cm⁻³)", "note": "It takes the site Si 2g, beside 2 Si and 2 Ge. Another site or form lies close, and the other methods might prefer it. In r²SCAN, TASK and LAK its carriers are neither clearly free nor clearly bound.", "r²SCAN": -0.019, "TASK": -0.03, "LAK": -0.025}, {"member": "1.04% of the Si sites (3.8×10²⁰ cm⁻³)", "note": "It takes the site Si 2g, beside 2 Si and 2 Ge. Another site or form lies close, and the other methods might prefer it. In HSE06 and LAK its carriers are neither clearly free nor clearly bound.", "HSE06": -0.031, "r²SCAN": -0.016, "TASK": -0.032, "LAK": -0.027}, {"member": "2.08% of the Si sites (7.5×10²⁰ cm⁻³)", "note": "It takes the site Si 2g, beside 2 Si and 2 Ge. Another site or form lies close, and the other methods might prefer it.", "HSE06": -0.042, "r²SCAN": 0.009, "TASK": -0.015, "LAK": -0.016}, {"member": "4.17% of the Si sites (1.5×10²¹ cm⁻³)", "note": "It takes the site Si 2g, beside 2 Si and 2 Ge. Another site or form lies close, and the other methods might prefer it.", "HSE06": -0.01, "r²SCAN": 0.07, "TASK": 0.029, "LAK": 0.01}], "agreement": {"margin": 0.01, "all methods": {"on_each_member's_sign": {"agree": 3, "disagree": 0, "too_close_to_tell": 2}, "on_each_pair's_order": {"agree": 4, "disagree": 1, "too_close_to_tell": 5}}, "TASK against r²SCAN": {"on_each_member's_sign": {"agree": 4, "disagree": 0, "too_close_to_tell": 1}, "on_each_pair's_order": {"agree": 7, "disagree": 0, "too_close_to_tell": 3}, "mean_difference": -0.0204, "mean_absolute_difference_as_percent_of_the_mean_size": 76.1, "mean_absolute_difference_in_changes_between_members_as_percent_of_their_mean_size": 36.1}, "LAK against r²SCAN": {"on_each_member's_sign": {"agree": 3, "disagree": 0, "too_close_to_tell": 2}, "on_each_pair's_order": {"agree": 5, "disagree": 0, "too_close_to_tell": 5}, "mean_difference": -0.0212, "mean_absolute_difference_as_percent_of_the_mean_size": 79.1, "mean_absolute_difference_in_changes_between_members_as_percent_of_their_mean_size": 63.0}, "HSE06 against r²SCAN": {"on_each_member's_sign": {"agree": 1, "disagree": 0, "too_close_to_tell": 2}, "on_each_pair's_order": {"agree": 2, "disagree": 1}, "mean_difference": -0.0487, "mean_absolute_difference_as_percent_of_the_mean_size": 153.7, "mean_absolute_difference_in_changes_between_members_as_percent_of_their_mean_size": 75.6}}}, {"quantity": "the change in the gap once the lattice is free, in eV", "methods_and_checks": ["Plane-wave PAW calculations in VASP 6.6.1 (our patched build) of ordered supercells with the undoped lattice, on r²SCAN's structures (with rVV10 in a layered host), with no spin–orbit coupling. Our own script unfolds their bands onto the host's. None of these functionals has the carriers' dynamical screening, which narrows a real doped crystal's gap, and only the hybrid has part of their exchange. The gap's narrowing by carriers missed our check: for Si in β-Ga₂O₃ and Zn in GaAs, HSE06 gave only about 12% of that inferred from measurements, and the meta-GGAs about 5%. For 11 isovalent dopants in tetrahedral hosts and In₂O₃, HSE06's change of gap, with the lattice free, always had the measured sign, and a median error of 0.02 eV, or 18% (15 to 34% in the meta-GGAs). It missed our check on the differences between one host's dopants. The array's shape matters. For 147 dopants in two shapes of cell, scaled to one concentration, r²SCAN's change of gap differed by a median of 0.012 eV (28% of it), and for one in ten by over 0.04 eV, or more than its own size. The edges are the host's own, at Γ and at M, and each is the mean of any states that the dopant splits, at one k-point of the cell. Its own states, a split-off one or another valley may lie further into the gap. To that is added the undoped host's change of gap, in r²SCAN, under the strain that would free the doped cell."], "members": [{"member": "2.08% of the Si sites (7.5×10²⁰ cm⁻³)", "note": "It takes the site Si 2g, beside 2 Si and 2 Ge. Another site or form lies close, and the other methods might prefer it.", "HSE06": -0.029, "r²SCAN": 0.021, "TASK": -0.003, "LAK": -0.004}, {"member": "4.17% of the Si sites (1.5×10²¹ cm⁻³)", "note": "It takes the site Si 2g, beside 2 Si and 2 Ge. Another site or form lies close, and the other methods might prefer it.", "HSE06": 0.021, "r²SCAN": 0.102, "TASK": 0.06, "LAK": 0.041}], "agreement": {"margin": 0.01, "all methods": {"on_each_member's_sign": {"agree": 1, "disagree": 1}, "on_each_pair's_order": {"agree": 1, "disagree": 0}}, "r²SCAN against HSE06": {"on_each_member's_sign": {"agree": 1, "disagree": 1}, "on_each_pair's_order": {"agree": 1, "disagree": 0}, "mean_difference": 0.0655, "mean_absolute_difference_as_percent_of_the_mean_size": 262.0, "mean_absolute_difference_in_changes_between_members_as_percent_of_their_mean_size": 62.0}, "TASK against HSE06": {"on_each_member's_sign": {"agree": 1, "disagree": 0, "too_close_to_tell": 1}, "on_each_pair's_order": {"agree": 1, "disagree": 0}, "mean_difference": 0.0325, "mean_absolute_difference_as_percent_of_the_mean_size": 130.0, "mean_absolute_difference_in_changes_between_members_as_percent_of_their_mean_size": 26.0}, "LAK against HSE06": {"on_each_member's_sign": {"agree": 1, "disagree": 0, "too_close_to_tell": 1}, "on_each_pair's_order": {"agree": 1, "disagree": 0}, "mean_difference": 0.0225, "mean_absolute_difference_as_percent_of_the_mean_size": 90.0, "mean_absolute_difference_in_changes_between_members_as_percent_of_their_mean_size": 10.0}}}, {"quantity": "the lattice's mean linear strain over the dopants' density, in Å³", "methods_and_checks": ["r²SCAN in VASP 6.6.1 (our patched build): the stress of an ordered supercell, relaxed at the undoped lattice, over the host's stiffness. Against measured lattices, for 17 dopants in Si, Ge, diamond, GaAs, GaSb and two oxides, the median error in the strain over the dopants' density was 0.25 Å³, or 9%, with every sign right, which passed our check. In those oxides, Nb's in SrTiO₃ was 1% too large, and Sn's in In₂O₃ 37% too small. It has no layered host. "], "members": [{"member": "2.08% of the Si sites (7.5×10²⁰ cm⁻³)", "note": "It takes the site Si 2g, beside 2 Si and 2 Ge. Another site or form lies close, and the other methods might prefer it.", "r²SCAN": 3.98}, {"member": "4.17% of the Si sites (1.5×10²¹ cm⁻³)", "note": "It takes the site Si 2g, beside 2 Si and 2 Ge. Another site or form lies close, and the other methods might prefer it.", "r²SCAN": 4.02}]}]}